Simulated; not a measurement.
{"formula": "Y2Si2O7", "space_group": "C2/m", "property": "electronic permittivity and Born charges", "method": {"name": "HSE06 perturbation theory, with the ions held, on the structure from r²SCAN", "program": "dft", "known_error": "In our tests of HSE06 on 19 crystals without moments, the electronic permittivity was typically 2% from the measured one, and at worst 35% too low."}, "notes": ["The indices and the reflectance, at normal incidence, hold well below the gap and above the vibrations, and the polarisability is by Clausius and Mossotti's relation. A single permittivity is a mean over directions, and the single index and the reflectance follow from the mean electronic permittivity. The principal indices are listed lowest first, and the birefringence is their spread.", "Tensors have x along a and y in the plane of a and b, and a Born tensor is that of the atom at its site's listed position, with a row for each direction of the field. An element's sites are numbered in the structure's order.", "The structure's stability wasn't tested in HSE06.", "The remaining notes are on the crystal's structure and ground state.", "The gap in r²SCAN is typically 20 to 30% too narrow, by our tests."], "structure": {"cell": {"a": 6.884, "b": 8.992, "c": 4.733, "beta": 101.81}, "sites": [["Y", "4g", 0, 0.3066, 0], ["Si", "4i", 0.2178, 0, 0.4127], ["O", "2c", 0, 0, 0.5], ["O", "4i", 0.3798, 0, 0.7143], ["O", "8j", 0.2357, 0.1489, 0.2224]], "relaxed_in": "r²SCAN", "starting_structure": "a measured one from the Crystallography Open Database"}, "values": {"electronic_permittivity": 2.95, "refractive_index": 1.72, "principal_refractive_indices": [1.685, 1.726, 1.742], "birefringence": 0.057, "reflectance_below_the_gap": 0.07, "electronic_polarisability_Å3_per_formula_unit": 13.5, "electronic_permittivity_tensor": [[3.02, 0, 0.04], [0, 2.98, 0], [0.04, 0, 2.85]], "born_charges_e": [{"site": "Y", "mean": 3.69, "tensor": [[3.94, 0, 0.14], [0, 3.86, 0], [0.16, 0, 3.28]]}, {"site": "Si", "mean": 3.46, "tensor": [[3.55, 0, -0.04], [0, 3.25, 0], [-0.09, 0, 3.57]]}, {"site": "O1", "mean": -1.98, "tensor": [[-3.28, 0, 0.56], [0, -1.22, 0], [0.52, 0, -1.42]]}, {"site": "O2", "mean": -2.08, "tensor": [[-1.67, 0, -0.65], [0, -2.05, 0], [-0.58, 0, -2.51]]}, {"site": "O3", "mean": -2.04, "tensor": [[-2.09, 0.09, 0.13], [0.18, -2.22, 0.72], [0.12, 0.7, -1.82]]}]}, "measured": ["Measured on Y2Si2O7 (phase not stated): refractive index 1.731 (at 589 nm, least principal value).", "Measured on Y2Si2O7 (phase not stated): refractive index 1.738 (at 589 nm, middle principal value).", "Measured on Y2Si2O7 (phase not stated): refractive index 1.744 (at 589 nm, greatest principal value)."], "ground_state": {"method": "r²SCAN", "program": "dft", "energy_above_hull_meV_per_atom": 0, "magnetic_order": "none"}, "run_times": {"this_property": ["HSE06 single point (11 atoms, 24 k-points): 12 s on 16 vCPUs (AMD EPYC).", "HSE06 DFPT permittivity and Born charges with their ground state (11 atoms, 24 k-points, 64-point k-mesh for the field's response in a reduced basis, 3×3×3 k-mesh for the exact exchange in that response): 12 min on 32 vCPUs (AMD EPYC).", "Together these used 6.7 vCPU-hours."]}}